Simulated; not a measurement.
{"material": "amorphous Al₂Sr₂O₅ on monolayer WS₂", "family": "amorphous insulators on monolayer channels", "design": {"channel": "WS2", "host": "Sr", "guest": "Al", "share": 0.5, "nitrogen": 0}, "what": "one cell of amorphous Al₂Sr₂O₅", "formula": "Al24Sr24O60", "method": "Quenched from the melt with the learned potential PET-MAD, which also gave the vibrations, and relaxed with its cell in r²SCAN (our DFT code). The gap with vibrations is from one snapshot, so its difference from the gap at rest is noisy. A gap is at Γ. It passes over one filled level for every 20 anions, and up to as many empty ones that are spread over fewer than ten atoms. Our DFT code is version 0.2.0, and VASP is version 6.6.1, in our patched build r10. PET-MAD gives forces in two ways, as the gradient of its energy and by a quicker direct prediction, which needn't agree with it. This cell was quenched with the gradient, and the glasses in the method's own check against measurements with the direct forces. The optical permittivity is from r²SCAN in VASP.", "check_against_measurements": {"summary": "This method failed its check, against 20 barriers for holes by photoemission on MoS₂ and WS₂ of one or more layers. A change of insulator was 1.31 eV off (root mean square), where 0.5 was allowed and predicting no change gives 1.28. The values were 1.0 eV off, and the worst, one each of TiO₂ and ZnO, 2.5 eV. Three changes of channel on silica were 0.95 eV off, against 0.57. Six conduction edges by internal photoemission were from 0.4 eV too low to 1.4 eV too high. These figures are from before hydrogen was tethered to the anions in the melt. The channel's gap, which the barrier for electrons subtracts, is unchecked, as are the density, the permittivity and the bonds.", "properties": {}}, "caveats": ["By our own rule, a cell is partly crystallised if its cations' strongest Bragg peak is over half a perfect crystal's. Glassy ones have 0.15 to 0.4 of it, and some lie between.", "The hybrid's gaps of these glasses can miss those of real films by about 2 eV either way. Silica's is 9.9 eV against a measured 8.9 (Afanas'ev and Stesmans, 2000)."], "quench_ps": 13.8, "partly_crystallised": false, "density_g_cm3": 3.752, "optical_permittivity_zz": 2.872, "gap_ev": {"r2scan": 3.788, "hse06": 4.789, "dielectric_dependent_pbe0": 6.428, "dielectric_dependent_pbe0_with_vibrations": 6.276}, "cations": {"Al": {"anions_around": 4.0, "median_bond_angstrom": 1.77}, "Sr": {"anions_around": 5.833, "median_bond_angstrom": 2.533}}, "largest_force_left_ev_angstrom": 0.038, "structure_from_learned_potential": {"lattice_angstrom": [[11.85, 0.0, 0.0], [0.0, 11.85, 0.0], [0.0, 0.0, 11.85]], "sites_fractional": [["Sr", 0.8691, 0.935, 0.7903], ["O", 0.9896, 0.8207, 0.2678], ["O", 0.3795, 0.9101, 0.7882], ["Sr", 0.1565, 0.6991, 0.2146], ["Al", 0.385, 0.649, 0.2788], ["Sr", 0.0689, 0.155, 0.0209], ["O", 0.7979, 0.7299, 0.8398], ["Al", 0.312, 0.654, 0.0013], ["Al", 0.5936, 0.2582, 0.109], ["O", 0.8755, 0.252, 0.9977], ["Al", 0.1225, 0.2831, 0.3594], ["O", 0.5754, 0.6932, 0.7211], ["Sr", 0.0421, 0.7766, 0.5938], ["Al", 0.0282, 0.9116, 0.1519], ["Al", 0.3423, 0.8638, 0.4682], ["Al", 0.3957, 0.2118, 0.0188], ["Sr", 0.581, 0.196, 0.8314], ["Sr", 0.2057, 0.0064, 0.76], ["Al", 0.1049, 0.5102, 0.6946], ["O", 0.6204, 0.3965, 0.8103], ["O", 0.2796, 0.5503, 0.3021], ["O", 0.7902, 0.5067, 0.7724], ["O", 0.4502, 0.3092, 0.1319], ["Sr", 0.6386, 0.9781, 0.0602], ["O", 0.0303, 0.4055, 0.6258], ["O", 0.1738, 0.705, 0.9817], ["Al", 0.2417, 0.3057, 0.8242], ["O", 0.7939, 0.2562, 0.7499], ["O", 0.2975, 0.1213, 0.0847], ["O", 0.3947, 0.7046, 0.8907], ["O", 0.6685, 0.3724, 0.0449], ["O", 0.7644, 0.0764, 0.4036], ["O", 0.3803, 0.2738, 0.8845], ["O", 0.3352, 0.0089, 0.4334], ["Sr", 0.8502, 0.6865, 0.0458], ["O", 0.9886, 0.8391, 0.0264], ["Sr", 0.2511, 0.482, 0.4824], ["O", 0.7442, 0.0706, 0.895], ["O", 0.7826, 0.8384, 0.4279], ["Al", 0.7118, 0.4781, 0.906], ["O", 0.5343, 0.1514, 0.0215], ["Sr", 0.3929, 0.1225, 0.2793], ["O", 0.0107, 0.5908, 0.7822], ["Sr", 0.0188, 0.2095, 0.6429], ["Al", 0.273, 0.9706, 0.068], ["Sr", 0.4364, 0.5005, 0.8056], ["O", 0.5216, 0.5945, 0.2872], ["Sr", 0.5736, 0.4604, 0.4355], ["O", 0.8596, 0.6718, 0.6129], ["Al", 0.4371, 0.8479, 0.9089], ["O", 0.4055, 0.9142, 0.0363], ["O", 0.0865, 0.2885, 0.2098], ["Al", 0.8463, 0.1763, 0.8709], ["O", 0.6315, 0.5987, 0.941], ["O", 0.8403, 0.4899, 0.9877], ["Sr", 0.2963, 0.7351, 0.7011], ["O", 0.8697, 0.3856, 0.2081], ["O", 0.268, 0.2831, 0.3842], ["O", 0.747, 0.9805, 0.6231], ["O", 0.0637, 0.5293, 0.1465], ["O", 0.0756, 0.8407, 0.7861], ["O", 0.9796, 0.0439, 0.1745], ["Al", 0.8211, 0.3679, 0.0695], ["O", 0.1599, 0.3121, 0.9463], ["O", 0.5506, 0.2021, 0.4049], ["O", 0.1608, 0.6111, 0.6031], ["Sr", 0.5567, 0.9291, 0.6854], ["O", 0.7547, 0.7825, 0.1954], ["Al", 0.7795, 0.7013, 0.4946], ["Al", 0.5266, 0.6725, 0.5842], ["Al", 0.8705, 0.6275, 0.7547], ["Sr", 0.5836, 0.8047, 0.3235], ["O", 0.1776, 0.9588, 0.9548], ["O", 0.0436, 0.1818, 0.4285], ["Al", 0.6451, 0.7158, 0.8479], ["Sr", 0.6839, 0.1768, 0.5678], ["O", 0.9726, 0.1121, 0.824], ["Al", 0.0116, 0.422, 0.2288], ["O", 0.7221, 0.3887, 0.563], ["Al", 0.7346, 0.3871, 0.7086], ["O", 0.059, 0.4226, 0.372], ["O", 0.3644, 0.6826, 0.1353], ["O", 0.8605, 0.646, 0.3811], ["Al", 0.8213, 0.968, 0.4972], ["Sr", 0.9059, 0.475, 0.4909], ["O", 0.6412, 0.6571, 0.492], ["Al", 0.6394, 0.1131, 0.3236], ["O", 0.9643, 0.9595, 0.528], ["O", 0.6846, 0.1962, 0.2058], ["Sr", 0.5172, 0.5265, 0.0968], ["O", 0.5895, 0.844, 0.9004], ["O", 0.456, 0.8029, 0.5517], ["Sr", 0.26, 0.3995, 0.1589], ["O", 0.3587, 0.7759, 0.3492], ["Sr", 0.3661, 0.1749, 0.5514], ["O", 0.2193, 0.2078, 0.7118], ["O", 0.2193, 0.8573, 0.5512], ["O", 0.3298, 0.5079, 0.9947], ["Al", 0.1041, 0.8284, 0.9309], ["Sr", 0.0859, 0.4984, 0.9489], ["Al", 0.8538, 0.7752, 0.3034], ["O", 0.5197, 0.1252, 0.6611], ["O", 0.2254, 0.4487, 0.7663], ["O", 0.4418, 0.5501, 0.5785], ["Sr", 0.1139, 0.9911, 0.3927], ["O", 0.5686, 0.9999, 0.263], ["O", 0.1803, 0.9164, 0.1761], ["Sr", 0.8905, 0.1815, 0.2705]]}, "structure_after_r2scan": {"lattice_angstrom": [[11.56, 0.183, -0.512], [0.183, 11.998, -0.179], [-0.512, -0.179, 11.869]], "sites_fractional": [["Sr", 0.8754, 0.9275, 0.782], ["O", 0.9802, 0.8267, 0.2591], ["O", 0.3719, 0.9254, 0.8007], ["Sr", 0.1647, 0.7127, 0.2371], ["Al", 0.4148, 0.6299, 0.2785], ["Sr", 0.0733, 0.162, 0.0336], ["O", 0.7978, 0.7276, 0.8471], ["Al", 0.3315, 0.6604, 0.0096], ["Al", 0.5975, 0.2341, 0.1188], ["O", 0.8797, 0.2489, 0.9886], ["Al", 0.1392, 0.2976, 0.3693], ["O", 0.5702, 0.7158, 0.7236], ["Sr", 0.0358, 0.77, 0.5705], ["Al", 0.0142, 0.9125, 0.1437], ["Al", 0.3391, 0.8468, 0.4461], ["Al", 0.3993, 0.1836, 0.0281], ["Sr", 0.5779, 0.2084, 0.8444], ["Sr", 0.1784, 0.0193, 0.7844], ["Al", 0.0968, 0.5089, 0.6989], ["O", 0.6236, 0.4003, 0.7939], ["O", 0.289, 0.5573, 0.2926], ["O", 0.7874, 0.5158, 0.7547], ["O", 0.4532, 0.2801, 0.1438], ["Sr", 0.7217, 0.9958, 0.0565], ["O", 0.0088, 0.4147, 0.6213], ["O", 0.1857, 0.7111, 0.0049], ["Al", 0.2365, 0.303, 0.8383], ["O", 0.8053, 0.2589, 0.7415], ["O", 0.2974, 0.1086, 0.0952], ["O", 0.3886, 0.7144, 0.8907], ["O", 0.6616, 0.3389, 0.0501], ["O", 0.7825, 0.0869, 0.4163], ["O", 0.3752, 0.2518, 0.8988], ["O", 0.3199, 0.9962, 0.4435], ["Sr", 0.8694, 0.6723, 0.0567], ["O", 0.9824, 0.8343, 0.0153], ["Sr", 0.2488, 0.5145, 0.4785], ["O", 0.7523, 0.072, 0.8747], ["O", 0.7948, 0.8492, 0.426], ["Al", 0.712, 0.4976, 0.8774], ["O", 0.5436, 0.1265, 0.0234], ["Sr", 0.3904, 0.1264, 0.3031], ["O", 0.0093, 0.589, 0.7929], ["Sr", 0.0035, 0.2178, 0.6358], ["Al", 0.2644, 0.9641, 0.0824], ["Sr", 0.4306, 0.5154, 0.7979], ["O", 0.5301, 0.5338, 0.2887], ["Sr", 0.5382, 0.4176, 0.4427], ["O", 0.856, 0.6887, 0.6126], ["Al", 0.4356, 0.8562, 0.919], ["O", 0.3928, 0.894, 0.0539], ["O", 0.1058, 0.2973, 0.2164], ["Al", 0.8551, 0.1744, 0.859], ["O", 0.6203, 0.6022, 0.9268], ["O", 0.82, 0.4824, 0.987], ["Sr", 0.2918, 0.7533, 0.7034], ["O", 0.8749, 0.3791, 0.2002], ["O", 0.2877, 0.3072, 0.4118], ["O", 0.7418, 0.9764, 0.6193], ["O", 0.0492, 0.5413, 0.149], ["O", 0.087, 0.8305, 0.7833], ["O", 0.9422, 0.0397, 0.1499], ["Al", 0.8137, 0.3584, 0.0599], ["O", 0.1629, 0.316, 0.9616], ["O", 0.5634, 0.211, 0.3998], ["O", 0.1576, 0.6109, 0.6225], ["Sr", 0.5454, 0.9371, 0.6893], ["O", 0.7513, 0.7915, 0.1763], ["Al", 0.7671, 0.7161, 0.4867], ["Al", 0.5211, 0.6799, 0.5838], ["Al", 0.8682, 0.6359, 0.75], ["Sr", 0.5422, 0.8307, 0.2081], ["O", 0.1625, 0.9563, 0.9665], ["O", 0.0739, 0.1883, 0.43], ["Al", 0.6425, 0.7276, 0.8559], ["Sr", 0.6736, 0.1704, 0.5779], ["O", 0.9835, 0.1068, 0.8219], ["Al", 0.0168, 0.4279, 0.2262], ["O", 0.7204, 0.3776, 0.5525], ["Al", 0.7407, 0.3871, 0.6973], ["O", 0.0596, 0.4307, 0.375], ["O", 0.419, 0.6736, 0.1363], ["O", 0.8514, 0.6563, 0.3766], ["Al", 0.8273, 0.9736, 0.5055], ["Sr", 0.882, 0.4758, 0.4698], ["O", 0.6305, 0.6711, 0.4934], ["Al", 0.6508, 0.1138, 0.3286], ["O", 0.976, 0.9727, 0.5518], ["O", 0.7038, 0.1735, 0.2096], ["Sr", 0.5475, 0.5078, 0.0951], ["O", 0.5913, 0.8507, 0.9231], ["O", 0.4282, 0.8028, 0.5652], ["Sr", 0.2796, 0.3987, 0.1552], ["O", 0.3954, 0.7673, 0.3347], ["Sr", 0.3271, 0.171, 0.5723], ["O", 0.2004, 0.2079, 0.7234], ["O", 0.1955, 0.8018, 0.4562], ["O", 0.3387, 0.5139, 0.9954], ["Al", 0.1053, 0.8213, 0.933], ["Sr", 0.108, 0.5095, 0.956], ["Al", 0.8448, 0.7833, 0.2989], ["O", 0.5073, 0.1357, 0.6661], ["O", 0.219, 0.4396, 0.7766], ["O", 0.4376, 0.5583, 0.5856], ["Sr", 0.1069, 0.9831, 0.3937], ["O", 0.5603, 0.0121, 0.2728], ["O", 0.1693, 0.9262, 0.1865], ["Sr", 0.9032, 0.1865, 0.2782]]}, "run_times": ["r²SCAN and HSE06 on the channel in our DFT code, 2 runs (3 to 12 atoms): 22 to 28 s each on 16 vCPUs (AMD EPYC, Intel Xeon).", "melt and quench of the film with PET-MAD, 16 runs (138 atoms): 808 to 5,448 s each on 4 vCPUs (AMD EPYC, Intel Xeon).", "relaxation of the sheet on the film with PET-MAD and D3, 16 runs (174 atoms): 375 to 2,332 s each on 4 vCPUs (AMD EPYC).", "r²SCAN+rVV10 relaxation of the stack in our DFT code, 16 runs (174 atoms): 80 to 173 s each on 16 vCPUs (AMD EPYC).", "melt, quench and vibrations of the glass with PET-MAD, on its energy's gradient, 6 runs (108 atoms): 2,146 to 4,028 s each on 4 vCPUs (AMD EPYC, Intel Xeon).", "r²SCAN relaxation of the glass in our DFT code, 6 runs (108 atoms): 80 to 471 s each on 16 vCPUs (AMD EPYC, Intel Xeon).", "levels of the glass in our DFT code, once with HSE06 and twice with dielectric-dependent PBE0, 6 runs (108 atoms): 180 to 767 s each on 16 vCPUs (AMD EPYC, Intel Xeon)."]}